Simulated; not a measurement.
{"formula": "CaMn4O8", "space_group": "C2/m", "property": "magnetic ground state among collinear orders", "method": {"name": "r²SCAN+U (U = 1.7 eV on Mn)", "program": "dft", "known_error": "On oxides and halides with a U in our tests, it told rightly whether a magnet has a net moment or is an antiferromagnet in 158 of 184, missed measured ordered moments by 0.3 μB on average, and gave an order to 10 of 11 that really have none. Its competing phases and elements may have used one too. Put on one zero, their energies agreed within 0.13 meV per atom in nine of ten, but about one magnetic run in fifty ended in another state."}, "notes": ["The moments are spins alone, and a site's is that within a sphere whose radius is about 0.4 of its atom's shortest bond.", "A label such as Mn1 counts that element's sites, in the structure's order.", "In our tests on oxides, the gap in r²SCAN with a U missed measured ones by 0.5 eV on average, and was about as often too wide as too narrow."], "caution": "Some of these results are doubtful; see the notes after them.", "structure": {"cell": {"a": 10.62, "b": 5.68, "c": 7.36, "beta": 130.17}, "sites": [["Ca", "2a", 0, 0, 0], ["Mn", "4h", 0, 0.2516, 0.5], ["Mn", "4i", 0.2616, 0, 0.5206], ["O", "4i", 0.0238, 0, 0.3476], ["O", "4i", 0.4859, 0, 0.6629], ["O", "8j", 0.2235, 0.2387, 0.306]], "relaxed_in": "r²SCAN+U (U = 1.7 eV on Mn)", "starting_structure": "a calculated one from the Alexandria database"}, "values": {"magnetic_order": "ferromagnetic", "kind_of_order_is_decided_in_this_method": false, "net_moment_μB_per_formula_unit": 14.0, "magnetisation_T": 0.96, "site_moments_μB": {"Mn1": 3.35, "Mn2": 2.66, "O1": -0.04, "O2": -0.04, "O3": 0.04}, "list_of_orders": [{"order": "parallel spins", "energy_meV_per_magnetic_atom": 0}, {"order": "spins opposed in none of the Mn1–Mn1 pairs at 2.82 Å, none of the Mn2–Mn2 pairs at 2.85 Å and all at 5.42 Å", "energy_meV_per_magnetic_atom": 0.1}, {"order": "spins opposed in none of the Mn1–Mn1 pairs at 2.82 Å, half of the Mn2–Mn2 pairs at 2.85 Å and none at 5.42 Å", "energy_meV_per_magnetic_atom": 1.6}, {"order": "spins opposed in all of the Mn1–Mn1 pairs at 2.82 Å, half of the Mn2–Mn2 pairs at 2.85 Å and none at 5.42 Å", "energy_meV_per_magnetic_atom": 3.3}]}, "ground_state": {"method": "r²SCAN+U", "program": "dft", "energy_above_hull_meV_per_atom": 38}, "notes_on_the_results": {"notes": ["By their coarse meshes of k-points, the list's energies can be several meV off.", "The magnetic order is undecided, since the lowest states are too close to rank with confidence. One of them has opposed spins and no net moment, and the values are for another.", "This is the lowest state found from 22 collinear starts. The list's distances and energies, per Mn, are from rougher runs with fewer k-points, on the structure relaxed from parallel spins. With the full k-points, and relaxed only where that promised a gain, the best other state lies 0.1 meV per Mn higher. The gap depends on the order: in r²SCAN+U and on the same k-points, another state, with opposed spins and no net moment, has a gap that is 0.11 eV wider. In the rougher runs, an opposed order at +1.6 meV per Mn has a gap in r²SCAN+U that is 0.35 eV wider than parallel spins'. The list leaves out further states, from +1.7 up.", "The electrons with a U may settle in several states, and this is the lowest that a search found in this cell."]}}